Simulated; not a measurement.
{"formula": "PdGe2", "space_group": "Fm-3m", "property": "surface energy and work function", "of": {"face": "(1 1 0)", "termination": "PdGe2, with PdGe2 at 2.13 Å beneath it as cut"}, "method": {"name": "r²SCAN on a slab", "program": "dft", "known_error": "In our r²SCAN tests, work functions were 0.2 eV too low on average and up to 0.7 (37 faces of 16 crystals), and five elements' mean surface energies within 21% of measurement; compounds' are untested."}, "notes": ["The surface stress is rough: in our test on one face of a metal, it went from 0.8 to 1.9 N/m with the mesh and the thickness.", "The cut breaks 15.6 Pd–Ge (2.60 Å) bonds per nm², for the two new faces together.", "The slab is bare and stoichiometric. A learned potential (PET-OMat) chose its cut and starting positions, from which r²SCAN relaxed it. A reconstruction may have been missed, and no other thickness was tried."], "caution": "The crystal's structure or ground state is in some doubt; see the notes after the results.", "values": {"surface_energy_J_per_m2": 0.77, "work_function_eV": 4.65, "tensile_surface_stress_averaged_over_directions_N_per_m": 2.9, "outer_atoms_move_out_from_slab_middle_A": {"Pd": -0.12, "Ge": 0.02}}, "structure": {"cell": {"a": 6.012}, "sites": [["Pd", "4a", 0, 0, 0], ["Ge", "8c", 0.25, 0.25, 0.25]], "relaxed_in": "r²SCAN", "starting_structure": "a guess, made by putting other elements into a known structure and scaling its cell", "slab": {"atoms": 21, "thickness_A": 14.9, "surface_cell": {"a": 4.25, "b": 6.01, "gamma": 90.0}}}, "ground_state": {"method": "r²SCAN", "program": "dft", "energy_above_hull_meV_per_atom": 150, "magnetic_order": "none"}, "notes_on_the_results": {"notes": ["Another cut of this face gives 0.75 J/m².", "The remaining notes are on the crystal's structure and ground state.", "Another structure of this formula, one built by analogy with a form of PtGe₂, in space group Pnnm, lies 45 meV per atom below the crystal."]}, "run_times": {"this_property": ["The learned potential PET-OMat, first guess at the structure, which DFT may not use (3 atoms): 8 s on 4 vCPUs (Intel Xeon).", "The learned potential PET-OMat, screening and relaxations of candidate slabs, 3 runs (at most 112 atoms): from 37 s (1 face) to 2.1 min (7 faces) on 16 vCPUs, summing to 3.4 min.", "r²SCAN relaxation in a fixed cell, 5 runs (cell with vacuum): from 11 s (15 atoms, 81 k-points, 6 steps) to 67 s (42 atoms, 27 k-points, 6 steps) on 16 vCPUs (AMD EPYC), summing to 3.1 min.", "r²SCAN single point, 4 runs: from 22 s (3 atoms, 3,211 k-points) to 46 s (3 atoms, 3,627 k-points) on 4 vCPUs (AMD EPYC), summing to 2.2 min.", "r²SCAN single point, 5 runs: from 22 s to 58 s (both of those: 30 atoms, 81 k-points, cell with vacuum) on 16 vCPUs, summing to 3.4 min.", "Together these used 2.8 vCPU-hours.", "These runs were for 5 cuts of its faces together."]}}